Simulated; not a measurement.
{"formula": "Sr2ZnRhO6", "space_group": "P2_1/c", "property": "altermagnetism and spin splitting", "method": {"name": "r²SCAN", "program": "dft", "known_error": "Its classing of a given order agreed with a second analysis for all 137 antiferromagnets in our tests, so it is as sure as the calculated order and structure."}, "notes": ["These values belong to the calculated collinear order, which may well not be the real one, and another order would have others.", "The remaining notes are on the crystal's structure and ground state.", "r²SCAN can choose the wrong magnetic order, or give one to a crystal that really has none."], "caution": "The crystal's structure or ground state is in some doubt; see the notes after the results.", "structure": {"cell": {"a": 5.596, "b": 5.562, "c": 9.65, "beta": 125.36}, "sites": [["Sr", "4e", 0.2528, 0.0212, 0.7498], ["Zn", "2a", 0, 0, 0], ["Rh", "2d", 0.5, 0, 0.5], ["O", "4e", 0.2047, 0.0048, 0.2582], ["O", "4e", 0.2622, 0.7168, 0.0281], ["O", "4e", 0.3124, 0.2314, 0.0275]], "relaxed_in": "r²SCAN", "starting_structure": "a calculated one from the Alexandria database"}, "values": {"is_altermagnet": false, "largest_spin_moment_within_a_sphere_μB": 1.24, "best_other_order_less_best_altermagnet_meV_per_magnetic_atom": -1.6}, "ground_state": {"method": "r²SCAN", "program": "dft", "energy_above_hull_meV_per_atom": 0, "magnetic_order": "antiferromagnetic"}, "notes_on_the_results": {"notes": ["In the calculated order, spins are opposed in 3/5 of the Rh–Rh pairs at 5.57 Å and in all at 5.60 Å. The real crystal's pattern can be another.", "It isn't an altermagnet, since a translation takes one spin's atoms to the other's, which makes the two spins' bands the same at every k-point. Of the orders that were searched, the best altermagnet lies 1.6 meV per Rh higher. That compares the best order of each sort on the structure and k-points of the search's rougher runs, and so leaves out what each gains by relaxing. The two oppose about the same shares of the near pairs of spins, so a list of orders by those shares may show them as one.", "The remaining notes are on the crystal's structure and ground state.", "Without a U, the gap in r²SCAN of a compound with moments on an open d shell can be several times too narrow.", "The ground state leaves out spin–orbit coupling, which is strong on Rh, and can change or remove the moments, and with them the order and any gap."]}}